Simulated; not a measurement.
{"material": "amorphous SiO₂/largely crystalline HfO₂ with an oxide layer of 50% Ag and 50% Ge", "family": "dipole layers between amorphous silica and largely crystalline hafnia", "design": {"dopant": "Ag", "codopant": "Ge", "share": 50}, "added_cations_1e14_per_cm2": {"Ag": 3.63, "Ge": 3.63}, "method": "Learned potentials made this structure. NEP89 quenched the two films, and PET-MAD relaxed them, and then, with every mass set to 25 u, melted the middle of the stack at 5000 K, held it at 3200 K for 4.5 ps, cooled it to 1400 K in 9 ps and then to 100 K, and relaxed it. r²SCAN at 500 eV (PAW, Γ point, dipole correction) then relaxed it for up to 12 steps, towards 0.12 eV/Å. Atoms tagged 0 stayed where the potentials put them, and those tagged 2 moved as one body. The undoped stacks' and crystalline oxides' values were calculated beforehand in the DFT code, with the same PAW files. A threshold shift is the vacuum step of a blank, which is the same stack with a layer of HfO₂, less this stack's.", "check_against_measurements": "This method missed its check: for six elements, differences between mean shifts were 0.32 V off, where 0.25 was allowed and predicting no change gives 0.44. That supports a large change's direction, and not its size. The other quantities are unchecked. No measured shift was compared for Ag. No measured shift was compared for Ge.", "limits": "There is no silicon channel, gate metal or fixed charge, and the layer was put at the interface by hand. The potentials have no explicit long-range electrostatics. PET-MAD's energies favour large dipoles more than r²SCAN's do, so it probably exaggerates differences between layers. The slab's free faces can set its gap. The melt's height is fixed by an assumed volume for each oxide, which the added thickness mostly repeats.", "note": "This is one small glass. Its step scatters from glass to glass by 0.6 to 1.2 V, depending on the layer, so only the mean of many is a prediction. A state's shares are as the DFT code divides it among the atoms, and another division would give other shares.", "zero_of_the_shifts": "The blank only adds HfO₂ to HfO₂, which should shift nothing, yet its vacuum step lies 0.26 ± 0.05 V from that of the stack with no layer, for an unknown cause. So the zero of these shifts is unsure by about that much, and those from the blank were mostly more negative than the measured ones.", "threshold_shift_of_all_cells_V": {"mean": -0.768, "standard_error": 0.079, "cells": 123, "mean_from_the_stack_with_no_layer": -0.512}, "r2SCAN": {"vacuum_step_hafnia_less_silica_eV": -0.086, "slab_gap_eV": 2.424, "highest_filled_state_shares": {"O": 0.39, "Si": 0.0, "Hf": 0.03, "Ge": 0.0, "Ag": 0.58}, "lowest_empty_state_shares": {"O": 0.56, "Si": 0.04, "Hf": 0.06, "Ge": 0.1, "Ag": 0.25}, "threshold_shift_V": -1.204, "largest_force_left_eV_per_angstrom": 0.239, "dopants": {"Ag": {"effective_coordination_number": 3.72, "oxygen_bond_angstrom": 2.304, "share_of_its_oxygens_on_Si": 0.13, "share_of_its_oxygens_on_Hf": 0.87}, "Ge": {"effective_coordination_number": 3.97, "oxygen_bond_angstrom": 1.751, "share_of_its_oxygens_on_Si": 0.33, "share_of_its_oxygens_on_Hf": 0.6}}, "Si_O_Si_bridges": 44, "oxygens_on_one_Si": 8, "O_O_bonds": 0}, "structure_from_the_learned_potentials": {"cell_angstrom": [10.5, 10.5, 29.0], "elements": "O Si O Si O O O Si Si Si Si O O O O O O O Si O O O O O O O O Si Si O O O Si Si Si Si O O O O O Si O Si Si O O Si O O O Si Si Si O O Si O O O O O O O O O O Si Si O O Si O O O Hf Hf O O O O Hf Hf O O Hf O O O Hf Hf O Hf O O O O O O Hf Hf Hf O Hf Hf O O O O O O O O O Hf Hf Hf O O O O Hf Hf O O O Hf O O Hf O Hf Hf O Hf O O O O Hf O O O O O O Ge O O Ge Ag Ge O Ag O O O Ag Ge O O Ag", "tags": "000111001000100001110011001000101100001100001110000111111100111110111110122111221122221221111121112222111211111111122221222222111121212122122222111111111111111111", "positions_angstrom": [[5.39, 8.342, 5.851], [2.246, 3.444, 5.935], [2.34, 6.485, 7.919], [3.576, 8.935, 10.892], [9.13, 5.244, 10.686], [6.548, 9.123, 12.587], [1.194, 2.421, 5.218], [0.856, 8.887, 6.434], [7.797, 4.59, 10.089], [4.861, 2.137, 6.55], [2.404, 6.354, 6.29], [0.125, 1.775, 7.543], [9.685, 9.252, 10.297], [1.341, 10.381, 5.996], [5.27, 7.155, 8.167], [6.27, 3.005, 6.562], [5.158, 4.375, 8.41], [3.184, 3.826, 10.09], [1.937, 0.973, 11.024], [7.788, 5.367, 13.495], [3.773, 2.955, 5.643], [7.704, 4.504, 8.446], [8.809, 0.02, 12.475], [5.463, 6.46, 12.992], [3.962, 6.274, 5.922], [1.108, 8.76, 8.031], [2.471, 8.039, 10.151], [6.443, 4.4, 7.414], [5.823, 9.786, 6.465], [7.312, 9.922, 5.876], [7.362, 10.43, 10.352], [1.628, 7.661, 5.695], [8.826, 5.087, 14.721], [6.322, 2.658, 11.573], [0.986, 2.712, 8.523], [5.941, 8.342, 9.022], [6.418, 5.698, 6.422], [5.719, 9.681, 8.094], [0.849, 0.054, 11.818], [10.126, 8.287, 12.736], [4.353, 1.982, 8.101], [0.433, 1.247, 6.039], [5.031, 0.62, 5.992], [8.786, 10.09, 6.429], [10.045, 9.618, 11.829], [5.061, 8.574, 10.352], [3.677, 8.579, 12.489], [1.553, 7.498, 8.933], [9.752, 8.802, 6.166], [9.444, 0.815, 5.577], [1.853, 4.984, 5.6], [2.481, 3.816, 11.593], [0.145, 5.136, 10.209], [6.488, 5.318, 12.526], [2.223, 2.239, 11.984], [3.214, 0.008, 10.754], [7.235, 10.429, 11.964], [5.226, 2.43, 10.434], [0.121, 3.906, 9.17], [8.699, 10.322, 8.044], [7.54, 8.151, 9.211], [6.696, 5.505, 10.901], [5.913, 3.8, 12.644], [0.41, 6.598, 9.59], [1.465, 1.624, 9.633], [2.088, 3.343, 7.534], [1.135, 4.712, 11.397], [8.365, 9.551, 9.41], [4.427, 3.169, 9.234], [7.675, 3.098, 10.766], [6.53, 1.296, 12.417], [5.295, 6.881, 6.565], [6.073, 9.304, 17.744], [7.837, 0.588, 23.778], [7.509, 9.338, 21.965], [4.92, 6.106, 19.564], [5.087, 2.215, 19.671], [6.274, 0.64, 20.169], [10.278, 0.593, 23.727], [4.98, 9.345, 21.769], [9.175, 9.491, 17.646], [3.122, 4.427, 14.89], [1.146, 4.088, 22.254], [2.586, 4.087, 23.78], [5.027, 7.593, 23.727], [8.983, 5.838, 23.354], [0.358, 7.627, 19.949], [7.837, 4.088, 23.782], [2.26, 2.338, 21.966], [9.83, 2.439, 19.688], [7.45, 4.556, 18.237], [4.662, 3.343, 15.409], [10.127, 3.25, 16.525], [0.352, 9.064, 15.223], [2.587, 0.587, 23.78], [8.716, 4.101, 19.97], [10.148, 1.236, 15.859], [1.148, 0.505, 20.107], [7.509, 2.34, 21.967], [3.731, 5.838, 23.355], [3.732, 9.337, 23.354], [6.396, 4.09, 22.255], [1.156, 9.89, 17.756], [9.962, 5.779, 19.623], [10.322, 9.571, 19.54], [2.259, 9.338, 21.965], [0.101, 4.916, 17.83], [3.937, 7.924, 19.11], [9.86, 3.834, 14.485], [8.36, 6.237, 18.645], [3.915, 0.346, 19.478], [5.988, 4.075, 20.019], [5.8, 5.609, 17.902], [0.861, 4.072, 20.127], [1.948, 4.152, 18.355], [1.146, 0.588, 22.254], [8.983, 2.339, 23.355], [10.278, 4.094, 23.724], [10.232, 2.345, 21.77], [9.074, 0.607, 19.852], [7.838, 7.588, 23.779], [1.147, 7.588, 22.252], [8.982, 9.338, 23.354], [2.587, 7.587, 23.778], [10.231, 9.348, 21.768], [10.23, 5.847, 21.768], [5.27, 9.286, 19.595], [5.86, 2.443, 17.78], [8.127, 8.777, 14.941], [2.402, 0.908, 18.379], [2.259, 5.837, 21.965], [6.525, 9.471, 15.899], [6.396, 7.588, 22.254], [3.261, 2.725, 18.937], [6.396, 0.588, 22.253], [3.094, 5.494, 19.063], [7.51, 5.838, 21.968], [10.278, 7.593, 23.725], [3.526, 1.013, 16.688], [3.732, 2.337, 23.356], [4.982, 2.344, 21.771], [5.027, 4.092, 23.727], [5.028, 0.59, 23.726], [4.98, 5.847, 21.77], [1.761, 3.774, 16.212], [9.769, 6.425, 14.804], [5.219, 8.153, 13.226], [6.245, 7.595, 20.2], [6.136, 0.838, 15.502], [10.363, 10.152, 16.558], [3.419, 7.201, 17.187], [9.613, 8.093, 14.42], [3.279, 6.259, 15.312], [7.562, 0.687, 18.093], [0.754, 2.278, 18.142], [3.151, 4.42, 12.897], [8.263, 4.642, 16.179], [9.374, 1.91, 13.569], [4.989, 1.909, 16.324], [5.081, 8.553, 14.894], [8.709, 2.762, 17.87], [2.373, 8.177, 14.781]]}, "structure_after_r2SCAN": {"cell_angstrom": [10.5, 10.5, 29.0], "elements": "O Si O Si O O O Si Si Si Si O O O O O O O Si O O O O O O O O Si Si O O O Si Si Si Si O O O O O Si O Si Si O O Si O O O Si Si Si O O Si O O O O O O O O O O Si Si O O Si O O O Hf Hf O O O O Hf Hf O O Hf O O O Hf Hf O Hf O O O O O O Hf Hf Hf O Hf Hf O O O O O O O O O Hf Hf Hf O O O O Hf Hf O O O Hf O O Hf O Hf Hf O Hf O O O O Hf O O O O O O Ge O O Ge Ag Ge O Ag O O O Ag Ge O O Ag", "tags": "000111001000100001110011001000101100001100001110000111111100111110111110122111221122221221111121112222111211111111122221222222111121212122122222111111111111111111", "positions_angstrom": [[5.39, 8.342, 5.851], [2.246, 3.444, 5.935], [2.34, 6.485, 7.919], [3.598, 8.91, 10.92], [9.153, 5.23, 10.682], [6.604, 9.159, 12.569], [1.194, 2.421, 5.218], [0.856, 8.887, 6.434], [7.809, 4.608, 10.087], [4.861, 2.137, 6.55], [2.404, 6.354, 6.29], [0.125, 1.775, 7.543], [9.687, 9.361, 10.296], [1.341, 10.381, 5.996], [5.27, 7.155, 8.167], [6.27, 3.005, 6.562], [5.158, 4.375, 8.41], [3.137, 3.89, 9.993], [2.003, 1.029, 11.029], [8.066, 5.438, 13.433], [3.773, 2.955, 5.643], [7.704, 4.504, 8.446], [8.792, 0.202, 12.43], [5.713, 6.541, 13.139], [3.962, 6.274, 5.922], [1.108, 8.76, 8.031], [2.49, 8.038, 10.137], [6.443, 4.4, 7.414], [5.823, 9.786, 6.465], [7.312, 9.922, 5.876], [7.329, 10.483, 10.323], [1.628, 7.661, 5.695], [9.156, 5.257, 14.641], [6.322, 2.726, 11.588], [0.986, 2.712, 8.523], [5.941, 8.342, 9.022], [6.418, 5.698, 6.422], [5.719, 9.681, 8.094], [0.844, 0.217, 11.802], [10.143, 8.486, 12.712], [4.353, 1.982, 8.101], [0.433, 1.247, 6.039], [5.031, 0.62, 5.992], [8.786, 10.09, 6.429], [10.03, 9.81, 11.815], [5.072, 8.57, 10.344], [3.739, 8.497, 12.491], [1.553, 7.498, 8.933], [9.752, 8.802, 6.166], [9.444, 0.815, 5.577], [1.853, 4.984, 5.6], [2.548, 3.88, 11.543], [0.169, 5.133, 10.219], [6.695, 5.405, 12.562], [2.37, 2.302, 11.948], [3.227, -0.013, 10.804], [7.228, 10.495, 11.942], [5.164, 2.552, 10.494], [0.121, 3.906, 9.17], [8.699, 10.322, 8.044], [7.542, 8.179, 9.218], [6.756, 5.565, 10.915], [6.096, 3.887, 12.698], [0.413, 6.594, 9.586], [1.531, 1.646, 9.614], [2.088, 3.343, 7.534], [1.165, 4.729, 11.406], [8.35, 9.592, 9.425], [4.401, 3.192, 9.224], [7.652, 3.108, 10.724], [6.448, 1.328, 12.382], [5.295, 6.881, 6.565], [6.684, 9.789, 17.592], [8.578, 0.958, 23.64], [8.25, 9.708, 21.826], [5.586, 6.488, 19.448], [5.767, 2.569, 19.549], [6.984, 1.02, 20.009], [11.019, 0.963, 23.589], [5.721, 9.714, 21.63], [9.911, 9.759, 17.661], [3.689, 4.738, 14.682], [1.887, 4.458, 22.115], [3.327, 4.457, 23.642], [5.768, 7.963, 23.588], [9.724, 6.208, 23.215], [1.1, 7.971, 19.828], [8.578, 4.458, 23.644], [3.0, 2.708, 21.827], [10.57, 2.778, 19.56], [8.11, 4.892, 18.188], [5.276, 3.821, 15.366], [10.749, 3.564, 16.385], [0.6, 9.279, 15.118], [3.328, 0.957, 23.641], [9.46, 4.445, 19.866], [10.716, 1.515, 15.735], [1.9, 0.856, 19.933], [8.25, 2.709, 21.828], [4.472, 6.207, 23.216], [4.473, 9.706, 23.215], [7.137, 4.46, 22.116], [1.904, 10.249, 17.486], [10.671, 6.129, 19.482], [11.054, 9.915, 19.444], [3.0, 9.708, 21.827], [0.761, 5.237, 17.663], [4.631, 8.304, 18.978], [10.23, 4.049, 14.4], [9.062, 6.585, 18.548], [4.598, 0.732, 19.376], [6.694, 4.435, 19.903], [6.493, 6.001, 17.82], [1.618, 4.424, 19.964], [2.633, 4.501, 18.175], [1.886, 0.958, 22.116], [9.724, 2.709, 23.217], [11.019, 4.463, 23.586], [10.973, 2.715, 21.631], [9.817, 0.963, 19.758], [8.578, 7.958, 23.641], [1.888, 7.958, 22.113], [9.723, 9.708, 23.216], [3.328, 7.957, 23.639], [10.972, 9.717, 21.63], [10.971, 6.217, 21.63], [5.96, 9.658, 19.49], [6.608, 2.867, 17.68], [8.316, 9.081, 14.954], [3.121, 1.248, 18.204], [3.0, 6.207, 21.827], [6.721, 9.926, 15.714], [7.137, 7.958, 22.115], [3.983, 3.08, 18.685], [7.137, 0.958, 22.115], [3.794, 5.86, 18.806], [8.25, 6.207, 21.829], [11.019, 7.963, 23.586], [4.394, 1.303, 16.557], [4.473, 2.707, 23.217], [5.722, 2.714, 21.633], [5.768, 4.462, 23.588], [5.768, 0.96, 23.587], [5.721, 6.217, 21.632], [2.368, 4.103, 15.994], [9.991, 6.672, 14.737], [5.268, 8.215, 13.308], [6.947, 7.975, 20.056], [6.828, 1.362, 15.282], [10.964, 10.457, 16.471], [4.234, 7.629, 16.964], [9.767, 8.342, 14.418], [3.826, 6.594, 15.064], [8.315, 0.995, 17.905], [1.469, 2.609, 17.962], [3.363, 4.546, 12.728], [8.678, 4.87, 16.131], [8.984, 1.948, 14.192], [5.719, 2.4, 16.23], [5.224, 8.936, 14.874], [9.412, 3.077, 17.791], [2.246, 7.939, 15.116]]}, "run_times": ["melt and quench of 2 cells with the learned potential PET-MAD, 64 runs (162 atoms): 2,078 to 6,622 s each on 4 vCPUs (AMD EPYC, Intel Xeon).", "r²SCAN relaxation, 127 runs (162 atoms): 109 to 910 s each on 16 vCPUs (AMD EPYC, Intel Xeon).", "HSE06 single point, 3 runs (162 atoms): 580 to 706 s each on 16 vCPUs (AMD EPYC)."]}